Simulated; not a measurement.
{"formula": "Y3CuO", "space_group": "Cmcm", "property": "electric field gradients and quadrupole couplings", "method": {"name": "r²SCAN", "program": "dft", "known_error": "In our tests on 74 crystals, none a known magnet or with a U, 83 quadrupole couplings lay typically 10% from the measured ones, but small ones can be far off, and in four salts with nearly degenerate d orbitals Fe's Mössbauer splittings were mostly 1.6 to 3 times too large."}, "notes": ["The gradients are for atoms at rest. Vzz is the tensor's principal value of largest size. A coupling is the size of eQVzz/h, for the isotope's tabulated quadrupole moment Q (Stone, IAEA, INDC(NDS)-0833, 2021). A site's number counts its element's sites in the structure's order.", "The gradients are those of the magnetic state, whose order, uneven filling of the orbitals or slight distortion can give a site a gradient or an asymmetry that the structure's symmetry forbids. Where it makes a site's atoms differ, the largest is given. An NQR line leaves out the hyperfine field of that order, which would split it."], "caution": "Some of these results are doubtful; see the notes after them.", "structure": {"cell": {"a": 3.594, "b": 12.058, "c": 9.406}, "sites": [["Y", "4c", 0, 0.0663, 0.25], ["Y", "8f", 0, 0.3713, 0.0639], ["Cu", "4c", 0, 0.751, 0.25], ["O", "4a", 0, 0, 0]], "relaxed_in": "r²SCAN", "starting_structure": "a calculated one from the Alexandria database"}, "values": {"sites": {"Y1": {"Vzz_1e21_V_per_m2": -2.41, "asymmetry": 0.35}, "Y2": {"Vzz_1e21_V_per_m2": -1.94, "asymmetry": 0.67}, "Cu": {"Vzz_1e21_V_per_m2": 4.34, "asymmetry": 0.59, "Vzz_axis": "along a", "isotope": "63Cu", "quadrupole_coupling_size_MHz": 23.1, "highest_NQR_line_MHz": 12.2}, "O": {"Vzz_1e21_V_per_m2": -0.6, "asymmetry": 0.71, "isotope": "17O", "quadrupole_coupling_size_MHz": 0.368, "highest_NQR_line_MHz": 0.102}}}, "ground_state": {"method": "r²SCAN", "program": "dft", "energy_above_hull_meV_per_atom": 40, "magnetic_order": "ferromagnetic", "kind_of_order_is_decided_in_this_method": false}, "notes_on_the_results": {"notes": ["By Löwdin's projections, Cu's d orbitals hold 9.67 electrons, and dxy + dx²−y² − (dxz + dyz)/2 − dz² is −0.01, with z along the axis of Vzz. These counts move charge from anions to cations, so they compare only between sites with like neighbours, and to about 0.03 electron. A positive imbalance makes Vzz more positive, but uneven p orbitals, which aren't counted, often outweigh it.", "At Y1, Y2 and O, a coarser mesh of k-points may change the gradient by up to a quarter, or by 0.04 × 10²¹ V/m² where it is small.", "The remaining notes are on the crystal's structure and ground state.", "The magnetic order is undecided, since no order with opposed spins was tried. DFT often gives a metal weak moments that the real one lacks, so this one's may not be real."]}, "run_times": {"this_property": ["r²SCAN single point with electric field gradients, 2 runs (10 atoms, spin-polarised): 62 s (960 k-points) and 73 s (2,100 k-points) on 16 vCPUs (AMD EPYC).", "r²SCAN single point (10 atoms, 432 k-points, spin-polarised): 27 s on 16 vCPUs (AMD EPYC).", "Together these used 43 vCPU-minutes."]}}